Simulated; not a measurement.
{"material": "amorphous SiO₂/largely crystalline HfO₂ with an oxide layer of 75% Sn and 25% La", "family": "dipole layers between amorphous silica and largely crystalline hafnia", "design": {"dopant": "Sn", "codopant": "La", "share": 25}, "added_cations_1e14_per_cm2": {"La": 1.81, "Sn": 5.44}, "method": "Learned potentials made this structure. NEP89 quenched the two films, and PET-MAD relaxed them, and then, with every mass set to 25 u, melted the middle of the stack at 5000 K, held it at 3200 K for 4.5 ps, cooled it to 1400 K in 9 ps and then to 100 K, and relaxed it. r²SCAN at 500 eV (PAW, Γ point, dipole correction) then relaxed it for up to 12 steps, towards 0.12 eV/Å. Atoms tagged 0 stayed where the potentials put them, and those tagged 2 moved as one body. The undoped stacks' and crystalline oxides' values were calculated beforehand in the DFT code, with the same PAW files. A threshold shift is the vacuum step of a blank, which is the same stack with a layer of HfO₂, less this stack's.", "check_against_measurements": "This method missed its check: for six elements, differences between mean shifts were 0.32 V off, where 0.25 was allowed and predicting no change gives 0.44. That supports a large change's direction, and not its size. The other quantities are unchecked. No measured shift was compared for Sn.", "limits": "There is no silicon channel, gate metal or fixed charge, and the layer was put at the interface by hand. The potentials have no explicit long-range electrostatics. PET-MAD's energies favour large dipoles more than r²SCAN's do, so it probably exaggerates differences between layers. The slab's free faces can set its gap. The melt's height is fixed by an assumed volume for each oxide, which the added thickness mostly repeats.", "note": "This is one small glass. Its step scatters from glass to glass by 0.6 to 1.2 V, depending on the layer, so only the mean of many is a prediction. A state's shares are as the DFT code divides it among the atoms, and another division would give other shares.", "zero_of_the_shifts": "The blank only adds HfO₂ to HfO₂, which should shift nothing, yet its vacuum step lies 0.26 ± 0.05 V from that of the stack with no layer, for an unknown cause. So the zero of these shifts is unsure by about that much, and those from the blank were mostly more negative than the measured ones. This layer's mean shift is negative from the blank and positive from the stack with no layer, so the calculation doesn't show which way it moves a threshold.", "threshold_shift_of_all_cells_V": {"mean": -0.218, "standard_error": 0.074, "cells": 124, "mean_from_the_stack_with_no_layer": 0.048}, "r2SCAN": {"vacuum_step_hafnia_less_silica_eV": -1.203, "slab_gap_eV": 3.18, "highest_filled_state_shares": {"Si": 0.0, "O": 0.95, "Hf": 0.04, "Sn": 0.0, "La": 0.0}, "lowest_empty_state_shares": {"Si": 0.02, "O": 0.57, "Hf": 0.06, "Sn": 0.33, "La": 0.02}, "threshold_shift_V": -0.592, "largest_force_left_eV_per_angstrom": 0.091, "dopants": {"La": {"effective_coordination_number": 5.16, "oxygen_bond_angstrom": 2.403, "share_of_its_oxygens_on_Si": 0.18, "share_of_its_oxygens_on_Hf": 0.82}, "Sn": {"effective_coordination_number": 4.95, "oxygen_bond_angstrom": 2.031, "share_of_its_oxygens_on_Si": 0.29, "share_of_its_oxygens_on_Hf": 0.71}}, "Si_O_Si_bridges": 40, "oxygens_on_one_Si": 16, "O_O_bonds": 0}, "structure_from_the_learned_potentials": {"cell_angstrom": [10.5, 10.5, 29.0], "elements": "Si O O Si O O Si O O O O O O O O O O O Si Si O Si O O O O Si Si O O Si O O Si Si O Si O Si Si O O O O Si Si O O O O O O O Si Si O O O Si Si Si O O Si O O O Si O O O Si O O O O Hf O O O O Hf O O O O Hf O O O O O O Hf O Hf O O Hf O O O O Hf Hf Hf Hf Hf O Hf Hf Hf Hf O Hf Hf Hf O Hf O O O O Hf O Hf O O O O O O O O O O Hf O O Hf O Hf O O Sn Sn O Sn O Sn O La Sn La O O O O O O O O O O O O Sn", "tags": "00100110100011011001000010011011101100100111100001101101110010010111010111121121111211222212122221221222112121112122112211122111221212221122211211111111111111111111111", "positions_angstrom": [[9.808, 4.388, 5.943], [6.827, 3.411, 7.737], [0.605, 4.448, 12.485], [0.954, 9.727, 6.391], [6.502, 7.398, 5.395], [4.926, 6.648, 9.792], [2.943, 4.454, 9.047], [2.878, 5.903, 8.299], [8.7, 7.565, 9.729], [0.759, 0.532, 5.405], [5.803, 4.938, 5.947], [9.678, 7.114, 7.398], [2.634, 5.954, 13.79], [2.156, 9.715, 16.174], [9.866, 4.404, 7.558], [3.154, 8.391, 9.186], [0.893, 10.288, 13.782], [4.779, 7.23, 7.232], [6.358, 0.833, 6.379], [7.256, 0.692, 10.206], [8.28, 4.0, 5.549], [10.03, 7.358, 5.835], [0.396, 3.266, 5.45], [7.738, 0.859, 7.277], [6.041, 4.362, 10.282], [0.888, 8.255, 5.709], [6.811, 3.658, 6.14], [10.132, 7.18, 10.483], [2.88, 9.85, 11.324], [4.859, 0.7, 7.095], [0.016, 4.356, 9.068], [2.756, 7.295, 11.649], [6.147, 9.984, 10.168], [3.263, 0.778, 7.529], [5.832, 3.345, 9.013], [3.368, 4.661, 10.61], [3.914, 7.117, 8.575], [10.159, 9.804, 7.413], [6.582, 0.984, 13.004], [6.037, 6.415, 6.59], [4.265, 3.652, 8.556], [10.302, 1.943, 12.455], [6.192, 1.88, 9.643], [1.525, 3.752, 8.877], [3.695, 6.788, 12.892], [0.844, 1.93, 6.255], [7.196, 6.24, 7.748], [6.655, 10.052, 5.398], [10.175, 5.834, 5.269], [2.356, 1.945, 13.16], [0.142, 5.848, 9.7], [2.39, 1.992, 6.818], [0.769, 8.354, 10.294], [0.866, 9.392, 15.125], [7.415, 8.677, 5.792], [8.706, 0.475, 9.476], [9.811, 3.469, 10.248], [3.322, 0.983, 9.133], [9.21, 0.554, 7.924], [8.287, 7.394, 8.167], [0.905, 1.431, 13.55], [6.299, 2.237, 5.534], [8.869, 8.301, 5.147], [2.35, 8.505, 10.624], [10.222, 1.77, 7.455], [8.536, 3.984, 12.534], [8.616, 3.207, 15.78], [4.849, 5.356, 10.761], [7.6, 8.695, 7.434], [6.671, 9.992, 13.68], [2.43, 9.941, 7.059], [9.957, 3.45, 11.908], [5.162, 2.627, 17.752], [1.068, 5.605, 17.888], [6.057, 0.162, 19.808], [6.168, 9.09, 23.841], [7.862, 4.416, 14.31], [6.63, 2.622, 19.869], [2.67, 9.093, 23.843], [9.711, 5.464, 20.16], [8.093, 9.53, 18.72], [0.551, 6.154, 13.568], [4.548, 1.656, 15.21], [4.415, 6.687, 21.839], [4.205, 5.437, 18.044], [4.898, 8.635, 16.066], [4.413, 2.69, 23.415], [9.666, 6.651, 23.8], [0.917, 9.412, 22.03], [2.667, 3.838, 23.853], [0.736, 0.702, 18.083], [6.164, 1.397, 23.786], [2.337, 0.223, 20.168], [2.667, 0.027, 22.31], [0.909, 1.442, 21.83], [6.169, 0.028, 22.313], [4.413, 1.437, 21.829], [6.157, 5.361, 20.177], [9.668, 0.031, 22.316], [9.668, 9.095, 23.848], [0.362, 8.347, 18.605], [4.418, 9.41, 22.024], [7.917, 1.441, 21.834], [4.418, 7.944, 23.42], [0.749, 1.823, 19.766], [6.545, 2.282, 16.255], [0.914, 2.689, 23.42], [2.607, 4.217, 17.846], [6.162, 3.838, 23.843], [0.888, 6.596, 19.653], [8.068, 1.034, 19.618], [7.888, 4.233, 19.812], [7.92, 7.944, 23.42], [2.75, 7.886, 19.391], [6.165, 5.278, 22.319], [2.666, 5.279, 22.325], [6.288, 8.283, 14.586], [7.618, 1.048, 11.738], [0.918, 7.946, 23.425], [9.665, 1.399, 23.79], [2.757, 3.858, 16.016], [9.363, 2.731, 19.851], [6.121, 0.318, 16.627], [9.667, 5.281, 22.326], [7.92, 6.69, 21.838], [2.077, 9.63, 18.563], [9.828, 0.299, 20.266], [6.96, 2.12, 14.109], [7.918, 4.164, 22.033], [7.921, 9.412, 22.028], [2.553, 5.437, 20.177], [2.667, 6.65, 23.796], [10.033, 9.878, 16.065], [2.663, 1.396, 23.781], [0.916, 4.165, 22.038], [6.17, 6.648, 23.79], [4.334, 6.541, 19.717], [2.714, 2.67, 19.245], [4.412, 4.161, 22.028], [7.915, 2.692, 23.42], [9.664, 3.84, 23.852], [4.688, 1.752, 19.403], [7.897, 4.431, 17.868], [0.913, 6.692, 21.842], [9.998, 1.613, 16.628], [9.208, 8.534, 17.394], [8.227, 1.47, 17.585], [4.411, 0.374, 10.66], [7.349, 8.383, 16.462], [4.096, 10.48, 16.037], [6.085, 4.142, 15.448], [3.678, 3.475, 14.021], [9.798, 4.826, 16.953], [6.36, 5.988, 17.011], [8.952, 6.591, 17.373], [7.093, 6.394, 14.566], [0.331, 3.212, 17.623], [9.994, 6.971, 12.082], [0.548, 1.976, 15.048], [0.704, 7.845, 14.791], [5.631, 7.696, 18.745], [5.085, 1.264, 12.322], [9.771, 5.301, 14.926], [4.609, 7.915, 13.544], [4.846, 5.678, 12.351], [3.96, 10.492, 18.092], [6.193, 9.394, 17.994]]}, "structure_after_r2SCAN": {"cell_angstrom": [10.5, 10.5, 29.0], "elements": "Si O O Si O O Si O O O O O O O O O O O Si Si O Si O O O O Si Si O O Si O O Si Si O Si O Si Si O O O O Si Si O O O O O O O Si Si O O O Si Si Si O O Si O O O Si O O O Si O O O O Hf O O O O Hf O O O O Hf O O O O O O Hf O Hf O O Hf O O O O Hf Hf Hf Hf Hf O Hf Hf Hf Hf O Hf Hf Hf O Hf O O O O Hf O Hf O O O O O O O O O O Hf O O Hf O Hf O O Sn Sn O Sn O Sn O La Sn La O O O O O O O O O O O O Sn", "tags": "00100110100011011001000010011011101100100111100001101101110010010111010111121121111211222212122221221222112121112122112211122111221212221122211211111111111111111111111", "positions_angstrom": [[9.808, 4.388, 5.943], [6.827, 3.411, 7.737], [0.511, 4.428, 12.515], [0.954, 9.727, 6.391], [6.502, 7.398, 5.395], [4.908, 6.624, 9.79], [2.93, 4.443, 9.028], [2.878, 5.903, 8.299], [8.676, 7.56, 9.722], [0.759, 0.532, 5.405], [5.803, 4.938, 5.947], [9.678, 7.114, 7.398], [2.489, 6.123, 13.688], [1.739, 9.902, 15.92], [9.866, 4.404, 7.558], [3.17, 8.428, 9.112], [0.451, 10.246, 13.513], [4.779, 7.23, 7.232], [6.358, 0.833, 6.379], [7.203, 0.695, 10.158], [8.28, 4.0, 5.549], [10.03, 7.358, 5.835], [0.396, 3.266, 5.45], [7.738, 0.859, 7.277], [6.013, 4.327, 10.3], [0.888, 8.255, 5.709], [6.811, 3.658, 6.14], [10.142, 7.226, 10.401], [2.819, 9.823, 11.275], [4.859, 0.7, 7.095], [0.02, 4.404, 9.045], [2.634, 7.225, 11.414], [6.104, 9.968, 10.179], [3.263, 0.778, 7.529], [5.823, 3.334, 9.002], [3.34, 4.613, 10.604], [3.914, 7.117, 8.575], [10.159, 9.804, 7.413], [6.402, 1.176, 12.87], [6.037, 6.415, 6.59], [4.265, 3.652, 8.556], [10.017, 1.994, 12.279], [6.142, 1.841, 9.544], [1.509, 3.751, 8.867], [3.547, 6.858, 12.715], [0.844, 1.93, 6.255], [7.196, 6.24, 7.748], [6.655, 10.052, 5.398], [10.175, 5.834, 5.269], [2.074, 1.78, 12.946], [0.199, 5.9, 9.647], [2.39, 1.992, 6.818], [0.713, 8.438, 10.14], [0.448, 9.468, 14.929], [7.415, 8.677, 5.792], [8.672, 0.454, 9.469], [9.738, 3.575, 10.192], [3.281, 1.008, 9.121], [9.21, 0.554, 7.924], [8.287, 7.394, 8.167], [0.588, 1.376, 13.33], [6.299, 2.237, 5.534], [8.869, 8.301, 5.147], [2.287, 8.526, 10.5], [10.222, 1.77, 7.455], [8.386, 4.165, 12.376], [8.345, 3.411, 15.541], [4.818, 5.329, 10.752], [7.6, 8.695, 7.434], [6.469, 10.194, 13.533], [2.43, 9.941, 7.059], [9.801, 3.546, 11.843], [4.601, 2.868, 17.44], [0.606, 5.792, 17.543], [5.553, 0.342, 19.525], [5.649, 9.301, 23.483], [7.543, 4.618, 14.079], [6.115, 2.796, 19.509], [2.151, 9.304, 23.485], [9.204, 5.646, 19.798], [7.606, 9.707, 18.457], [0.396, 6.214, 13.542], [4.193, 1.872, 14.938], [3.896, 6.898, 21.481], [3.678, 5.664, 17.67], [4.464, 8.857, 15.685], [3.894, 2.901, 23.057], [9.147, 6.862, 23.442], [0.398, 9.623, 21.672], [2.147, 4.049, 23.494], [0.266, 0.869, 17.757], [5.645, 1.608, 23.428], [1.854, 0.428, 19.824], [2.148, 0.238, 21.951], [0.39, 1.653, 21.472], [5.65, 0.239, 21.955], [3.893, 1.648, 21.471], [5.64, 5.555, 19.805], [9.149, 0.242, 21.958], [9.149, 9.306, 23.49], [-0.121, 8.534, 18.3], [3.898, 9.621, 21.666], [7.398, 1.652, 21.476], [3.899, 8.155, 23.061], [0.24, 2.037, 19.416], [6.114, 2.519, 16.056], [0.395, 2.9, 23.062], [2.14, 4.374, 17.491], [5.642, 4.049, 23.484], [0.391, 6.778, 19.315], [7.566, 1.216, 19.295], [7.358, 4.4, 19.482], [7.4, 8.155, 23.062], [2.239, 8.073, 19.074], [5.646, 5.489, 21.961], [2.146, 5.49, 21.967], [5.991, 8.487, 14.343], [7.496, 1.189, 11.662], [0.398, 8.157, 23.067], [9.146, 1.61, 23.432], [2.198, 4.031, 15.648], [8.842, 2.925, 19.52], [5.668, 0.539, 16.413], [9.148, 5.492, 21.968], [7.401, 6.901, 21.48], [1.604, 9.814, 18.234], [9.335, 0.501, 19.909], [6.707, 2.33, 13.956], [7.398, 4.375, 21.675], [7.402, 9.624, 21.669], [2.044, 5.62, 19.83], [2.148, 6.862, 23.438], [9.577, 9.953, 15.784], [2.144, 1.607, 23.423], [0.397, 4.376, 21.68], [5.651, 6.859, 23.432], [3.806, 6.728, 19.369], [2.229, 2.864, 18.932], [3.893, 4.372, 21.67], [7.396, 2.903, 23.062], [9.145, 4.052, 23.494], [4.144, 1.929, 19.073], [7.35, 4.541, 17.521], [0.394, 6.903, 21.484], [9.577, 1.8, 16.336], [8.722, 8.692, 17.146], [7.799, 1.635, 17.262], [4.347, 0.345, 10.617], [6.873, 8.548, 16.252], [3.681, 10.687, 15.727], [5.736, 4.341, 15.17], [3.181, 3.563, 13.671], [9.328, 4.99, 16.749], [5.858, 6.171, 16.723], [8.455, 6.742, 17.173], [6.792, 6.598, 14.324], [-0.098, 3.375, 17.41], [10.013, 7.028, 11.992], [0.258, 1.949, 14.825], [0.405, 7.892, 14.721], [5.083, 7.907, 18.424], [4.92, 1.438, 12.159], [9.431, 5.496, 14.749], [4.414, 8.101, 13.177], [4.719, 5.694, 12.329], [3.49, 10.7, 17.78], [5.71, 9.598, 17.748]]}, "run_times": ["melt and quench of 2 cells with the learned potential PET-MAD, 64 runs (167 atoms): 2,199 to 6,487 s each on 4 vCPUs (AMD EPYC, Intel Xeon).", "r²SCAN relaxation, 127 runs (167 atoms): 126 to 1,233 s each on 16 vCPUs (AMD EPYC, Intel Xeon).", "HSE06 single point, 4 runs (167 atoms): 661 to 1,401 s each on 16 vCPUs (AMD EPYC, Intel Xeon)."]}